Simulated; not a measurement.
{"formula": "Y2Cu", "space_group": "I4/mmm", "property": "magnetic ground state among collinear orders", "method": {"name": "r²SCAN", "program": "dft", "known_error": "On metals with no moment on V to Ni or in an f shell in our tests, it told rightly whether a magnet has a net moment or is an antiferromagnet in 4 of 7, gave moments to 7 of 18 that have no magnetic order, and made weak magnets' moments several times too large. Its competing phases and elements may have used any of our builds. Put on one zero, their energies agreed within 0.13 meV per atom in nine of ten, but about one magnetic run in fifty ended in another state."}, "caution": "Some of these results are doubtful; see the notes after them.", "values": {"magnetic_order": "none", "kind_of_order_is_decided_in_this_method": true, "net_moment_μB_per_formula_unit": 0.0}, "structure": {"cell": {"a": 3.487, "c": 12.553}, "sites": [["Y", "4e", 0, 0, 0.3668], ["Cu", "2a", 0, 0, 0]], "relaxed_in": "r²SCAN", "starting_structure": "a calculated one from the Alexandria database"}, "ground_state": {"method": "r²SCAN", "program": "dft", "energy_above_hull_meV_per_atom": 49}, "notes_on_the_results": {"notes": ["Another structure of this formula, one built by analogy with a form of Y₂Au, in space group Pnma, lies 46 meV per atom below the crystal.", "No lower state came from starting with parallel or opposed spins. The first, coarse run had moments, which died in the relaxation."]}}